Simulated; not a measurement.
{"formula": "Sc2Zr4N3S3", "space_group": "C2/c", "property": "plasma frequency and Fermi velocity", "method": {"name": "r²SCAN", "program": "The DFT code and BoltzTraP2 26.3.1", "known_error": "In our tests on 28 metals, its plasma frequencies missed the measured ones by 13% in the median and were mostly too high, most of all in the magnets Fe and FeSn, at 1.7 and 2.6 times the measured."}, "notes": ["BoltzTraP2 interpolated the bands from 1145 irreducible k-points. The sums over the Fermi surface are at 300 K, without spin–orbit coupling. The plasma frequency is Drude's, unscreened. All electrons are taken to have one mean free path λ, which isn't calculated. Correlations that make electrons heavier are left out."], "values": {"plasma_frequency_eV": 3.38, "rms_fermi_velocity_1e5_m_per_s": 4.12, "resistivity_times_mean_free_path_1e-16_ohm_m2": 20.1, "lowest_plasma_frequency_eV": 2.44, "highest_plasma_frequency_eV": 3.9, "resistivity_times_mean_free_path_along_best_axis_1e-16_ohm_m2": 16.0, "resistivity_times_mean_free_path_along_worst_axis_1e-16_ohm_m2": 32.3}, "structure": {"cell": {"a": 10.133, "b": 5.866, "c": 12.369, "beta": 105.79}, "sites": [["Sc", "8f", 0.0489, 0.0824, 0.8998], ["Zr", "8f", 0.1153, 0.4172, 0.0976], ["Zr", "8f", 0.2175, 0.4164, 0.4025], ["N", "4c", 0.25, 0.25, 0], ["N", "8f", 0.0807, 0.2408, 0.5002], ["S", "4e", 0, 0.5853, 0.25], ["S", "8f", 0.1658, 0.0831, 0.2499]], "relaxed_in": "r²SCAN", "starting_structure": "a calculated one from the Open Quantum Materials Database"}, "ground_state": {"method": "r²SCAN", "program": "dft", "energy_above_hull_meV_per_atom": 57, "magnetic_order": "none"}, "notes_on_the_results": {"notes": ["The plasma frequency is 3.90 eV at 2° from a, 3.61 along b and 2.44 at 2° from the normal to the ab plane, with a root mean square of 3.38. On their own k-mesh, these sums have 0.38 states per eV and atom at the Fermi level.", "The resistivity times λ is 16.0 × 10⁻¹⁶ Ω m² at 2° from a, 17.8 along b and 32.3 at 2° from the normal to the ab plane, with a harmonic mean of 20.1."]}, "run_times": {"this_property": ["r²SCAN single point with band energies, 8 runs (24 atoms, 144 k-points): from 25 s (bands at 72 k-points) to 72 s (bands at 168 k-points) on 16 vCPUs, summing to 6.0 min.", "BoltzTraP2, band interpolation and Boltzmann transport, 4 runs (24 atoms): from 4 s (11 bands, 72 irreducible k-points) to 11 s (12 bands, 1,145 irreducible k-points) on 4 vCPUs (Intel Xeon), summing to 23 s.", "Together these used 98 vCPU-minutes."]}}